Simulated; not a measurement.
{"formula": "HoPdSn", "space_group": "P-62m", "property": "Mössbauer parameters", "of": {"nucleus": "119Sn"}, "method": {"name": "r²SCAN", "program": "our DFT code", "known_error": "In our tests its isomer shifts missed 27 measured ones by 0.12 mm/s on average, and its splittings were typically a quarter off, and too large for tin(II)."}, "notes": ["The parameters are for atoms at rest. Velocities are for the γ ray of 23.87 keV. The splitting has the sign of eQVzz, for the excited level's tabulated quadrupole moment Q of −132 mb (Stone, IAEA, INDC(NDS)-0833, 2021).", "The isomer shift is against CaSnO₃ or SnO₂, from the density at the nucleus by a straight line that is fitted to the measured shifts of 27 sites. How well it ranks similar crystals hasn't been tested. Any hyperfine field from the 4f moments of Ho is left out.", "Spin–orbit coupling is left out, which can move the gradients at and beside Sn. In our tests it moved some heavy elements' by next to nothing, and Bi's in Bi₂Se₃ by over half.", "The remaining notes are on the crystal's structure and ground state.", "Ho is calculated as trivalent, with its 4f electrons held in the core, so their moment and levels are left out. Its PAW file is pslibrary's, regenerated with an added f projector that was set by agreement with VASP.", "The ground state's values with spin–orbit coupling are our DFT code's without it, plus the changes that VASP finds in r²SCAN, since our DFT code can't add it with our PAW files that hold 4f electrons in the core."], "values": {"sites": {"Sn": {"isomer_shift_mm_per_s": 1.68, "quadrupole_splitting_mm_per_s": -0.8, "Vzz_1e21_V_per_m2": 9.18, "asymmetry": 0.58, "Vzz_axis": "at right angles to c"}}}, "structure": {"cell": {"a": 7.464, "c": 3.982}, "sites": [["Ho", "3f", 0.4071, 0, 0], ["Pd", "1a", 0, 0, 0], ["Pd", "2d", "1/3", "2/3", 0.5], ["Sn", "3g", 0.7418, 0, 0.5]], "relaxed_in": "r²SCAN", "starting_structure": "a calculated one from the Open Quantum Materials Database"}, "ground_state": {"method": "r²SCAN", "program": "our DFT code", "energy_above_hull_meV_per_atom": 0, "magnetic_order_without_4f_moments": "none"}, "notes_on_the_results": {"notes": ["By Löwdin's projections, Sn's valence shell holds 1.33 s and 3.01 p electrons, of which the p orbital along the axis of Vzz holds 0.91 electrons, and the two across it 1.05 each on average. These counts move charge from anions to cations, so they compare only between sites with like neighbours, and to about 0.03 electron. In our tests an imbalance of under 0.2 electron followed the gradient poorly. In a few test crystals an s electron was worth about +3.6 mm/s of shift, and a p electron −0.4."]}, "run_times": {"this_property": ["Our DFT code, r²SCAN single point with electric field gradients (9 atoms, 2,541 k-points): 22 s on 16 vCPUs (AMD EPYC).", "Our DFT code, r²SCAN single point with electric field gradients (9 atoms, 1,296 k-points): 51 s on 4 vCPUs (AMD EPYC).", "Our DFT code, r²SCAN single point (9 atoms, 637 k-points): 30 s on 4 vCPUs (AMD EPYC).", "Together these used 11 vCPU-minutes."]}}